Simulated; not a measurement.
{"material": "Fd-3m SrPd₂(100) on Fm-3m YP(100)", "family": "joints between two conductors", "design": {"substrate": "YP", "film": "SrPd2", "fit": 1}, "method": "One abrupt interface between two stoichiometric slabs in vacuum, at 0 K, with the film strained to the substrate. Indices are on the axes of each space group's standard setting. Each crystal was relaxed beforehand in r²SCAN+rVV10 in VASP. The learned potential PET-MAD ranked its faces and endings, and with D3 chose the arrangement, and but for magnetic metals and some other magnets set the film's thinning and inner displacements and each slab's far face, which DFT holds as they are. r²SCAN+rVV10 in our DFT code (PAW, 480 eV, dipole correction) relaxed up to 6 Å on each side of the interface, and the same atoms of each slab alone, for up to three pairs of endings. The values are those of the pair with the highest work of separation less the cost of its two cuts, which is the potential's less what the bare slabs gain in DFT.", "check_against_measurements": {"summary": "The works were compared with published values for 30 pairs. The 6 pairs of solid elements, whose values rest on estimated surface energies, were 0.27 J/m² off (root mean square), but the 24 of a metal on a carbide, nitride or boride, mostly measured as liquid drops and then raised by 28% (the median by which the solid metals' calculated surface energies exceed their liquids' measured surface tensions), were 1.3 J/m² too high on average, and their differences hardly beat predicting none (1.15 against 1.26 J/m²). The work functions of 41 faces, nearly all of elements, were 0.31 eV off, and 0.11 eV too low on average. Works between other compounds, and the distance, are unchecked. About a fifth of the library was added after this comparison: most of its magnets, ordered alloys and semimetals, every crystal of over 24 atoms, and those with Pr, Nd or a noble gas.", "properties": {"work of separation": {"bar": "missed, with an error in a change of 1.18 J/m², against a bar of 0.45 and 1.44 for predicting no change", "least_change_taken_as_resolved": "1.45 J/m²"}, "contact potential": {"bar": "missed, with an error in a change of 0.41 eV, against a bar of 0.30 and 0.82 for predicting no change", "least_change_taken_as_resolved": "0.45 eV"}}}, "warnings": ["Nothing tests how far the two crystals would react in time, or whether this interface could be grown. Other faces, endings or oxygen contents can give very different values."], "caution": "Some of these results are doubtful; see the notes after them.", "substrate": {"formula": "YP", "space_group": "Fm-3m", "lattice_lengths_A": [5.67, 5.67, 5.67], "face": "(100)", "cells_in_the_ending": 1, "outer_planes_before_relaxing": "YP, YP at 2.8 Å", "on_the_relaxed_bare_face": "each element's outermost atom lies at a depth of 0.0 Å for P and 0.1 Å for Y", "bare_work_function_eV": 4.02}, "film": {"formula": "SrPd2", "space_group": "Fd-3m", "lattice_lengths_A": [7.834, 7.834, 7.834], "face": "(100)", "cells_in_the_ending": 1, "outer_planes_before_relaxing": "Pd₂, Sr at 1.0 Å, Pd₂ at 2.0 Å, Sr at 2.9 Å", "on_the_relaxed_bare_face": "each element's outermost atom lies at a depth of 0.0 Å for Pd and 0.4 Å for Sr", "note": "The lattice lengths are the unstrained crystal's, and the bare levels the strained film's.", "bare_work_function_eV": 3.86}, "fit": "1 cell of SrPd₂(100) on 2 of YP(100), with [01-1] along [001], in 32.1 Å² and 38 atoms; the film is strained by +2.4% and +2.4% in the plane and −2.8% along its normal", "values": {"work_of_separation_J_per_m2": 1.82, "shortest_distance_across_A": 2.67, "contact_potential_eV": -0.16}, "standard_errors": {}, "definitions": {"work_of_separation_J_per_m2": "The energy to part the interface into two relaxed slabs, with the film still strained.", "shortest_distance_across_A": "The shortest distance between an atom of the substrate and one of the film.", "contact_potential_eV": "The film's work function less the substrate's, on the bare faces that join."}, "search": ["the learned potential PET-MAD, with D3's dispersion, relaxed 30 placings of 3 pairs of endings, and has a work of separation of 1.89 J/m² for this one", "YP ends, before relaxing and in one cell of its face, in YP, YP at 2.8 Å", "SrPd₂ ends, before relaxing and in one cell of its face, in Pd₂, Sr at 1.0 Å, Pd₂ at 2.0 Å, Sr at 2.9 Å"], "other_endings": ["in the same DFT with SrPd₂ ending in Pd, Sr at 1.0 Å, Pd₂ at 2.0 Å, Sr at 2.9 Å (the cut goes through a plane of Pd₂, and leaves it partly filled, with Pd), which ranks 0.44 J/m² behind: contact potential −0.82 eV and work of separation 1.48 J/m², with a bare work function of 3.20 eV for SrPd₂ and Pd–P nearest across (its joined cell's furthest atom, of Pd, moved 0.45 Å)", "in the same DFT with SrPd₂ ending in Sr, Pd₂ at 1.0 Å, Sr at 2.0 Å, Pd₂ at 2.9 Å, which ranks 0.87 J/m² behind: contact potential −1.47 eV and work of separation 0.95 J/m², with a bare work function of 2.55 eV for SrPd₂ and Pd–P nearest across (its joined cell's furthest atom, of P, moved 0.85 Å)"], "bonding": "shortest distance across 2.67 Å (Pd–P, the film's atom first); contacts within 1.17 times their covalent radii and 0.7 Å of both atoms' shortest: Pd–P 12.4 per nm² at 2.67–2.68 Å, Pd–Y 12.4 per nm² at 2.91–2.95 Å, Sr–P 3.1 per nm² at 3.03 Å, Sr–Y 3.1 per nm² at 3.44 Å", "structure": {"cell_A": [[4.009, 4.009, 0.0], [-4.009, 4.009, 0.0], [0.0, 0.0, 38.4]], "symbols": "Y P Y P Y P Y P Y P Y P Y P Y P Y P Y P Sr Pd Pd Sr Pd Pd Sr Pd Pd Sr Pd Pd Sr Pd Pd Sr Pd Pd", "substrate_atoms": 20, "positions_from_the_learned_potential_A": [[-0.0, 0.0, 7.42], [2.0, 2.01, 7.3], [2.0, 2.01, 10.14], [4.01, 4.01, 10.17], [0.0, 0.0, 12.99], [-2.0, 6.01, 12.99], [-1.99, 5.99, 15.82], [4.0, 4.01, 15.83], [-0.05, 0.05, 18.62], [-1.94, 5.96, 18.85], [-0.0, 4.01, 7.42], [-2.0, 2.01, 7.3], [-2.0, 2.01, 10.14], [-0.0, 4.01, 10.17], [0.0, 4.01, 12.99], [-2.0, 2.0, 12.99], [-2.01, 2.02, 15.84], [0.01, 4.0, 15.75], [0.04, 3.97, 18.43], [-2.02, 2.02, 18.8], [-0.96, 5.0, 31.1], [-1.93, 1.96, 30.06], [-0.0, 0.02, 30.06], [1.03, 2.99, 29.05], [-1.96, 4.0, 28.24], [0.02, 5.99, 28.24], [-0.97, 0.99, 27.22], [-1.97, 6.0, 26.3], [0.03, 3.99, 26.3], [-2.96, 2.99, 25.33], [2.02, 4.0, 24.41], [0.02, 2.0, 24.41], [-0.96, 5.0, 23.47], [-1.95, 1.97, 22.5], [-3.96, 3.97, 22.57], [1.06, 2.94, 21.54], [-1.94, 3.95, 20.62], [0.08, 5.96, 20.61]], "relaxed_positions_A": [[-0.0, 0.0, 7.42], [2.0, 2.01, 7.3], [2.0, 2.01, 10.14], [4.01, 4.01, 10.17], [0.0, 0.0, 12.99], [-2.0, 6.01, 12.99], [-1.99, 6.0, 15.8], [4.01, 4.01, 15.83], [-0.04, 0.04, 18.61], [-1.95, 5.97, 18.88], [-0.0, 4.01, 7.42], [-2.0, 2.01, 7.3], [-2.0, 2.01, 10.14], [-0.0, 4.01, 10.17], [0.0, 4.01, 12.99], [-2.0, 2.0, 12.99], [-2.01, 2.01, 15.83], [0.01, 4.0, 15.78], [0.03, 3.98, 18.46], [-2.01, 2.01, 18.77], [-0.97, 5.0, 31.16], [-1.94, 1.96, 30.11], [-0.01, 0.02, 30.11], [1.03, 2.99, 29.1], [-1.97, 4.0, 28.29], [0.02, 5.99, 28.29], [-0.98, 0.98, 27.27], [-1.97, 6.0, 26.36], [0.03, 3.99, 26.35], [-2.98, 2.99, 25.37], [2.02, 4.0, 24.45], [0.02, 2.0, 24.45], [-0.96, 4.99, 23.51], [-1.97, 1.98, 22.54], [-3.99, 4.0, 22.59], [1.07, 2.94, 21.57], [-1.96, 3.95, 20.63], [0.08, 5.97, 20.63]], "largest_force_eV_per_A": 0.012}, "notes_on_the_results": {"warnings": ["YP has few states at its Fermi level, which its faces, strain or doping can therefore move, and it's calculated without spin–orbit coupling."]}, "run_times": ["structure search with the learned potential PET-MAD and D3 (38 atoms): 153 s on 16 vCPUs (AMD EPYC).", "r²SCAN+rVV10 relaxation of a slab in our DFT code, 7 runs (18 to 38 atoms): 33 to 78 s each on 16 vCPUs (AMD EPYC, Intel Xeon).", "r²SCAN+rVV10 single point of a slab in our DFT code, 7 runs (18 to 38 atoms): 38 to 188 s each on 16 vCPUs (AMD EPYC, Intel Xeon)."]}